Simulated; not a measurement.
{"formula": "NaPdH2F8", "space_group": "P-1", "property": "relaxed structure and formation energy", "method": {"name": "r²SCAN+rVV10", "program": "dft", "known_error": "On molecular and organic crystals with hydrogen in our tests, none with a Hubbard U, it put 14 formation energies 0.1 eV per atom below their measured enthalpies, and made volumes 5% too small, on average. Its competing phases and elements may have used any of our builds. Put on one zero, their energies agreed within 0.13 meV per atom in nine of ten, but about one magnetic run in fifty ended in another state."}, "notes": ["A learned potential took the relaxation's first steps, and DFT finished it. No distortion of lower symmetry was looked for, except any that an order of spins or orbitals brings, so the crystal may be unstable against one.", "The hull is built from a list of measured and predicted phases of these elements, in the same method. Most of those were relaxed by a learned potential and then loosely by DFT, which in a few left the potential's cell as it was.", "In our tests the cohesive energies of 22 transition metals missed by 0.4 eV per atom on average, and a compound carries its elements' errors in proportion.", "A label such as F1 counts that element's sites, in the structure's order.", "Through its 6 F, Na shares edges with 2 Pd. Through its 6 F, Pd shares edges with 2 Na.", "Our list of phases has no other structure of this formula, so none was compared.", "Without a U, the gap in r²SCAN+rVV10 of a compound with moments on an open d shell can be several times too narrow.", "r²SCAN+rVV10 can choose the wrong magnetic order, or give one to a crystal that really has none."], "caution": "Some of these results are doubtful; see the notes after them.", "values": {"formation_energy_eV_per_atom": -1.694, "energy_above_hull_meV_per_atom": 22, "cohesive_energy_eV_per_atom": 3.14, "band_gap_eV": 0.21, "gap_is_direct": false, "least_direct_gap_eV": 0.26, "density_g_per_cm3": 3.34, "volume_Å3_per_atom": 11.73, "magnetic_order": "ferromagnetic", "kind_of_order_is_decided_in_this_method": false, "net_moment_μB_per_formula_unit": 1.0, "dimensions_of_bonding": 1, "is_polar": false, "nearest_neighbours_Å": {"H–F": 0.95, "Pd–F": 1.85, "Na–F": 2.27}, "neighbours": {"Na": "6 F (2 at 2.27, 2 at 2.32 and 2 at 2.38 Å) [2 more F at 3.11 Å]", "Pd": "6 F (2 at 1.85, 2 at 1.87 and 2 at 1.91 Å) [PdF₆ octahedron, angles 86 to 94°]", "H": "1 F at 0.95 Å, facing 1 F at 1.61 Å (F–H···F 156°)", "F1": "1 Pd at 1.87 Å and 1 Na at 2.32 Å", "F2": "1 H at 1.61 Å (bonded to another atom), 1 Pd at 1.91 Å and 1 Na at 2.38 Å", "F3": "1 Pd at 1.85 Å", "F4": "1 H at 0.95 Å and 1 Na at 2.27 Å"}, "shortest_distances_of_other_pairs_Å": {"Na–Pd": 3.35}, "lowest_mixture_of_other_formulas": [{"formula": "Na2PdH2F8", "space_group": "C2/m", "share_of_atoms": 0.542, "formation_energy_eV_per_atom": -2.104, "structure_is_by_analogy": true}, {"formula": "PdF4", "space_group": "I4_1md", "share_of_atoms": 0.208, "formation_energy_eV_per_atom": -1.389, "structure_is_from": "the Materials Project"}, {"formula": "HF", "space_group": "Cmc2_1", "share_of_atoms": 0.167, "formation_energy_eV_per_atom": -1.678, "structure_is_from": "our own calculations"}, {"formula": "F2", "space_group": "Cmce", "share_of_atoms": 0.083, "formation_energy_eV_per_atom": -0.092, "structure_is_from": "the Materials Project"}], "energy_above_that_mixture_meV_per_atom": 22}, "structure": {"cell": {"a": 4.615, "b": 4.805, "c": 6.698, "alpha": 95.31, "beta": 91.25, "gamma": 107.61}, "sites": [["Na", "1a", 0, 0, 0], ["Pd", "1b", 0, 0, 0.5], ["H", "2i", 0.2829, 0.5607, 0.8331], ["F", "2i", 0.2339, 0.2174, 0.31], ["F", "2i", 0.2417, 0.2368, 0.725], ["F", "2i", 0.2406, 0.7529, 0.4925], ["F", "2i", 0.2989, 0.7048, 0.9432]], "relaxed_in": "r²SCAN+rVV10", "before_relaxation": {"source": "a calculated one from the Alexandria database", "space_group": "P-1", "cell": {"a": 4.773, "b": 4.987, "c": 6.878, "alpha": 98.36, "beta": 91.49, "gamma": 105.13}, "sites": [["Na", "1a", 0, 0, 0], ["Pd", "1b", 0, 0, 0.5], ["H", "2i", 0.2689, 0.5374, 0.8337], ["F", "2i", 0.2306, 0.2031, 0.3175], ["F", "2i", 0.2333, 0.2282, 0.7323], ["F", "2i", 0.2362, 0.7472, 0.4862], ["F", "2i", 0.2905, 0.7, 0.9347]]}}, "notes_on_the_results": {"notes": ["The strongest bonds, judged by their lengths, form chains, and the shortest contact between those is H–F at 1.61 Å. Between atoms other than H it is F–F at 2.51 Å.", "The formation energy is relative to bcc Na, fcc Pd (ferromagnetic in r²SCAN+rVV10, unlike the real metal; the moments lower that metal by about 10 meV per Pd atom), H₂ molecules and F₂ molecules.", "The magnetic order is undecided, since the lowest states are too close to rank with confidence.", "The band gap is indirect, from a point near k = (0.2, −0.23, 0.02) to the zone-boundary point k = (0.5, 0, 0). Both edges of the gap belong to the minority spin. The least direct gap within one spin lies at a point near k = (0.42, 0.01, −0.43). Here k is in the reciprocal axes of the conventional cell."]}, "run_times": {"relaxation_and_ground_state": ["The learned potential PET-MAD, first guess at the structure, which DFT may not use (12 atoms): 12 s on 4 vCPUs (AMD EPYC).", "r²SCAN+rVV10 single point, 21 runs (spin-polarised): from 4 s (12 atoms, 120 k-points, light settings) to 23 s (12 atoms, 320 k-points) on 16 vCPUs, summing to 3.9 min.", "r²SCAN+rVV10 single point (12 atoms, 80 k-points, light settings): 13 s on 4 vCPUs (Intel Xeon).", "r²SCAN+rVV10 relaxation, 6 runs (spin-polarised): from 9 s (12 atoms, 320 k-points, 2 steps) to 57 s (24 atoms, 72 k-points, 14 steps) on 16 vCPUs, summing to 2.4 min.", "r²SCAN+rVV10 single point with band energies, 2 runs (12 atoms, 320 k-points, spin-polarised): 25 s (bands at 78 k-points) and 26 s (bands at 406 k-points) on 16 vCPUs (Intel Xeon).", "Together these used 1.9 vCPU-hours."]}}